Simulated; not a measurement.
{"formula": "LaAg5Al2", "space_group": "Immm", "property": "orbital make-up of the electronic states", "method": {"name": "r²SCAN, with Löwdin's projections of the states", "program": "our DFT code", "known_error": "In our tests on 61 crystals, our DFT code and VASP agreed within 0.05 eV on a centre and 1 point on a share nine times in ten, but another choice of orbitals often changes a share by 10 to 60% of itself, and typically moves a centre by 0.1 eV, or by 0.3 for an early metal's d and 0.7 for a metal's p."}, "notes": ["Our DFT code projects the states on free atoms' orbitals, made orthogonal by Löwdin's method, and our own script averages over energy, so counts and shares are approximate.", "A shell's centre is the mean energy of the middle 80% of its filled states, over all its element's atoms, and its marks are the means around their 10% and 90% points. Its count includes its share of the bonds, so a formally empty shell has one too.", "Energies are from the Fermi level, and states are counted down to −12 eV, or −17 for La 5d and Al 3p. A shell may have gaps between its marks, so its centre is a mean and needn't be a level. Weight in a distant band can pull a mark far out, and the centre too.", "Densities of states are of both spins, and are converged to about 5%, except beside narrow peaks and in dips. Those at the Fermi level are averaged over about 0.1 eV, so beside a steep edge they take in its tail.", "The rest of the states lies in shells that aren't named, such as most elements' outer s, or in no orbital, as between the atoms. Most metals' empty p shells aren't projected on, so their neighbours' counts and shares take in part of that weight.", "The d shell of La is wide enough to take in part of the neighbours' states, so its weight in the filled states and at the Fermi level can be too high.", "The f shell of La is empty in the free atom, so its count is mixed in from other states, and its weight in the filled states and at the Fermi level depends much on the projection."], "values": {"filled_shells": {"La 5d": {"electrons_per_atom": 2.2, "centre_eV": -1.97, "lower_mark_eV": -5.7, "upper_mark_eV": -0.3}, "La 4f": {"electrons_per_atom": 0.1, "centre_eV": -1.55, "lower_mark_eV": -5.2, "upper_mark_eV": -0.1}, "Ag 4d": {"electrons_per_atom": 9.8, "centre_eV": -5.13, "lower_mark_eV": -6.2, "upper_mark_eV": -4.1}, "Al 3p": {"electrons_per_atom": 2.5, "centre_eV": -2.66, "lower_mark_eV": -6.1, "upper_mark_eV": -0.4}}, "states_at_the_fermi_level_per_eV_per_atom": 0.41, "mean_states_per_eV_per_atom_in_ranges_from_the_fermi_level": {"−1.5 to 0 eV": 0.46, "−0.3 to 0 eV": 0.41, "0 to 0.3 eV": 0.45, "0 to 1.5 eV": 0.43}, "shares_at_the_fermi_level_percent": {"Al 3p": 37, "La 5d": 26, "Ag 4d": 9, "La 4f": 3, "the rest": 25}, "states_at_the_fermi_level_per_eV_per_atom_of_its_element": {"La 5d": 0.87, "La 4f": 0.1, "Ag 4d": 0.059, "Al 3p": 0.61}}, "structure": {"cell": {"a": 4.179, "b": 7.526, "c": 10.259}, "sites": [["La", "2a", 0, 0, 0], ["Ag", "2d", 0.5, 0, 0.5], ["Ag", "8l", 0, 0.1882, 0.3546], ["Al", "4j", 0.5, 0, 0.248]], "relaxed_in": "r²SCAN", "starting_structure": "a calculated one from the Alexandria database"}, "ground_state": {"method": "r²SCAN", "program": "our DFT code", "energy_above_hull_meV_per_atom": 91, "magnetic_order": "none"}, "notes_on_the_results": {"notes": ["Within 1.5 eV of the Fermi level the density of states, per eV and atom and averaged over about 0.1 eV, is highest (0.54) at −1.25 eV. Within 1.5 eV of the Fermi level it is lowest (0.34) at the lower end of that range."]}, "run_times": {"this_property": ["Our DFT code, r²SCAN single point with density of states (8 atoms, 10×10×10 k-mesh, 18×18×18 k-mesh for the density of states): 47 s on 16 vCPUs (AMD EPYC)."]}}